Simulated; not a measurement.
{"formula": "Sr2ZnIn7", "space_group": "P-4m2", "property": "optical response and colour of a metal", "method": {"name": "r²SCAN", "program": "dft", "known_error": "In our tests on 21 metals, its reflectance near 633 nm missed the measured one by 4 percentage points in the median, but by 19 to 28 in copper, TiN and AuAl₂, and in an earlier test by 38 in VN."}, "notes": ["The spectrum is that of independent particles, without local fields or spin–orbit coupling. The free electrons' damping isn't calculated, but taken as 0.1 eV. The transitions between bands are smeared by 0.1 eV, and their lifetimes, which would smooth peaks and dips, are left out.", "A reflectance is a flat surface's at normal incidence, and the colour is that of its mirror reflection in daylight. They and ε are means over polarisations. The film is free-standing and has that mean ε, and the sunlight is AM1.5G. The sphere is far smaller than the wavelength, and a value for a range is a mean over photon energy.", "The lowest plasmon is taken as the first energy at which ε₁ rises through zero with an ε₂ under 2, or under 5 if that zero is sharp. The strongest peak of energy loss can lie far higher. Over 8 eV ε₁ often grazes zero, so the plasmon can be many eV wide, and another zero could have counted. Its energy hasn't been tested against measurement."], "structure": {"cell": {"a": 4.771, "c": 12.188}, "sites": [["Sr", "2g", 0, 0.5, 0.2399], ["Zn", "1a", 0, 0, 0], ["In", "1b", 0.5, 0.5, 0], ["In", "1c", 0.5, 0.5, 0.5], ["In", "1d", 0, 0, 0.5], ["In", "2g", 0, 0.5, 0.6421], ["In", "2g", 0, 0.5, 0.871]], "relaxed_in": "r²SCAN", "starting_structure": "a calculated one from the Alexandria database"}, "values": {"unscreened_plasma_energy_of_free_electrons_eV": 4.58, "least_unscreened_plasma_energy_over_polarisations_eV": 2.47, "polarisation_of_plasmon_and_onset": "across c", "lowest_plasmon_eV": 10.97, "interband_onset_eV": null, "reflectance_percent": {"450 nm": 67, "550 nm": 62, "633 nm": 58, "650 nm": 58}, "permittivity_at_633_nm": {"ε1": 0.09, "ε2": 27}, "interband_ε2": {"0.5 eV": 26, "0.75 eV": 18, "1 eV": 17, "1.25 eV": 27, "1.5 eV": 35, "2 eV": 27, "3 eV": 16, "5 eV": 3.4}, "colour_CIELAB": {"L*": 82, "a*": 0, "b*": -4, "C*": 4}, "sunlight_absorbed_by_an_opaque_piece_percent": 37, "daylight_through_a_10_nm_film_percent": 15, "width_of_hyperbolic_range_eV": 0.15, "absorption_of_a_small_sphere_in_water_um2_per_um3": {"400 to 700 nm": 11, "700 to 1350 nm": 4.8}, "mean_interband_ε2_from_800_to_2500_nm": 23}, "ground_state": {"method": "r²SCAN", "program": "dft", "energy_above_hull_meV_per_atom": 26, "magnetic_order": "none"}, "notes_on_the_results": {"notes": ["The free electrons' plasma energy is 4.58 eV (5.3 across c and 2.5 along c). The plasmon is given for light polarised across c, where the crystal conducts best. That polarisation's ε₁ first rises through zero at 1.24 eV, but with an ε₂ of 17 that is too damped to count as a plasmon. The lowest zero that is sharp, or has little loss, is the plasmon at 10.97 eV.", "Up to 8 eV, the mean ε₂ of the transitions between bands has a local peak of 36 at 1.6 eV. For light polarised across c, the ε₂ of the transitions between bands is already over 1 at 0.3 eV, the lowest energy that is looked at, so no onset is given. A clear window, in which it stays under 1 just above the plasmon, is looked for only where the plasmon lies under 5 eV.", "At 633 nm, depending on the polarisation, it reflects 57% across c and 61% along c, a contrast of 4 points.", "Between 0.5 and 5 eV, a small sphere of it in water absorbs with its most prominent peak at 1.27 eV, where its cross-section for each volume is 5.6 μm² per μm³ and ε is 1.4 + 17i for the polarisation that absorbs most. By 5 eV that cross-section has risen further, to 121. The sphere's plasmon needs ε₁ near −3.5 and a small ε₂.", "From 0.80 eV to 0.95 eV the crystal is hyperbolic: ε₁ is negative for one polarisation and positive for another, and in both larger in size than ε₂. The loss matters least at 0.87 eV, where ε is −26 + 18i across c and 26 + 19i along c. Its lower end is set by the positive ε₁, and just beyond it ε is 21 + 21i along c. Its upper end is set by the negative ε₁, and just beyond it ε is −16 + 16i across c."]}, "run_times": {"this_property": ["r²SCAN single point with independent-particle optics (10 atoms, 256 k-points, 128-point k-mesh for the optics, 148 bands, k·p interpolation between the k-points): 2.3 min on 4 vCPUs (AMD EPYC)."]}}